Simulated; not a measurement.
{"title": "SiH₃CH₃(g) → SiH₃* + CH₃*, at neighbouring atoms of two dimers in one row (bare Si and bare Si) on otherwise H-covered Si(001)-2×1", "sort": "dissociative adsorption", "process": "epitaxy on Si from the vapour, or its doping, pretreatment or contamination", "equation": "SiH₃CH₃(g) → SiH₃* + CH₃*", "surface": "H-covered Si(001)-2×1: rows of dimers, eight to a cell. Each dangling bond bears H, except at the reacting site. The site is neighbouring atoms of two dimers in one row (Si and Si), which are bare. What it costs to uncover a site isn't counted. In the equation, * marks a group on the surface.", "molecules": ["methylsilane"], "series": [{"series": "dissociative adsorption, as the site changes (reaction: SiH₃CH₃(g) → SiH₃* + CH₃*; crystal: Si; face: (001)-2×1; cover of the other sites: H)", "what_changes": "the site", "here": "at neighbouring atoms of two dimers in one row (bare Si and bare Si)"}, {"series": "dissociative adsorption, as the reaction changes (crystal: Si; face: (001)-2×1; cover of the other sites: H; at neighbouring atoms of two dimers in one row (bare Si and bare Si))", "what_changes": "the reaction", "here": "SiH₃CH₃(g) → SiH₃* + CH₃*"}, {"series": "dissociative adsorption, as the site's atoms change (reaction: SiH₃CH₃(g) → SiH₃* + CH₃*; crystal: Si; face: (001)-2×1; cover of the other sites: H; site: neighbouring atoms of two dimers in one row)", "what_changes": "the site's atoms", "here": "at neighbouring atoms of two dimers in one row (bare Si and bare Si)"}], "method": {"slab": "The slab has 7 atomic layers, and was built at the bulk's r²SCAN+rVV10 lattice constants. Its lowest two layers are held, as is the underside's ending of H. The top's reconstruction and cover were chosen, and weren't tested against others. For this record DFT relaxed all but the 64 held atoms of the slab's 158 (Si₁₁₂H₄₆), in a periodic cell of 15.37 by 15.37 Å at 90° (2.36 nm²) that is 27.5 Å high.", "dft": "Plane-wave PAW DFT in our DFT code, with a cutoff of 510 eV (around which the plane waves fade out), the single k-point (0.25, 0.25), Gaussian smearing of 0.02 eV and a dipole correction. Each gas is one molecule in a box, at the same cutoff. Structures were converged on r²SCAN+rVV10's own forces, to 0.03 eV/Å unless a doubt says otherwise, by our optimiser, in which a learned potential only chooses the next point. Each energy is then a single point with a search for lower electronic states, magnetic ones included. The values in HSE06-D3(BJ), rev-vdW-DF2 and RPBE are such single points on r²SCAN+rVV10's structures, and not those methods' own minima or saddles. RPBE has no dispersion term, so can put a state that dispersion binds, as it does a large adsorbed molecule, far too high. The values on a finer k-mesh are single points on the same structures. VASP 6.6.1 repeated r²SCAN+rVV10's single points, with its own PAW datasets and a cutoff of 600 eV.", "search": "Paths were searched with the potential PET-MAD (PET-MAD-S 1.6, learned from r²SCAN without spin), with D3(BJ) added. From 2 choices of reacting atoms it relaxed 103 poses with the bonds half made, tried to climb from 9 of them to saddles, and drove the bonds from 10 other starts, and found 8 paths, repeats included. 3 of the lowest paths were then tried in DFT. The record gives one that runs downhill from the gas if there is one, and otherwise the lowest, preferring those without side reactions. Each saddle has a negative curvature in DFT, and was followed down on both sides. A lower path, or another reaction altogether, may exist. Any barrier between the gas and the path's start wasn't searched for in DFT.", "zero_point_terms": "They are harmonic, from the vibrations of 17 atoms at and around the reacting bonds, with all the others held. Each is for r²SCAN+rVV10's own states, and needn't suit a method whose value is between others."}, "known_errors": ["This sort of step missed our check against measurements. Against 3 measured activation energies of hydrides' and HCl's sticking on Si(001) and Ge(001), with zero-point terms added and the lowest of our mechanisms for each, r²SCAN+rVV10 was off by 0.33 eV on average (98% of their mean size), and too low in each. On the same structures the error was 0.26 eV (77%) in HSE06-D3(BJ), 0.21 eV (62%) in rev-vdW-DF2, 0.19 eV (57%) in RPBE. An apparent activation energy of sticking is only a rough measure of the saddle's energy from the gas.", "In 94 random steps of this kind, a second search with two to four times the tries found a path more than 0.1 eV lower, or one with no barrier, in 6, where barriers averaged 1.0 eV. Six slower ones hadn't ended, and neither search can find a mechanism that wasn't among its routes.", "On our structures, mostly of non-metals, VASP's single points repeated 133 of r²SCAN+rVV10's barriers to 0.008 eV on average (1% of their mean size), and 159 reaction energies to 0.012 eV (1%). A finer k-mesh moved such values by under 0.01 eV on average (under 1%), and by 0.17 eV at most.", "Energies are electronic ones, extrapolated to no smearing, with no zero-point, thermal or entropy terms and no spin–orbit coupling. They hold for this slab and coverage, and the slab's size wasn't varied for this case."], "reacting_bonds": {"site_and_mechanism": "SiH₃ goes to a surface Si atom and CH₃ to the other", "bonds_to_form": ["Si159–Si11", "C160–Si15"], "bonds_to_break": ["Si159–C160"]}, "outcome": "One saddle was found on the path.", "values": [{"quantity": "barrier", "definition": "The energy of the saddle less that of the adsorbed complex. The path itself starts 0.08 eV above the latter, and no barrier between those two was calculated.", "eV": {"r²SCAN+rVV10": 1.0, "HSE06-D3(BJ)": 0.96, "rev-vdW-DF2": 1.04, "RPBE": 1.05, "r²SCAN+rVV10 on a finer k-mesh": 1.0, "r²SCAN+rVV10 in VASP": 1.0}, "agreement": "The slab's 3 methods with dispersion span 0.08 eV, or 8% of r²SCAN+rVV10's value.", "zero_point_term_to_add_eV": {"r²SCAN+rVV10": -0.03}}, {"quantity": "saddle's energy from the gas", "definition": "The energy of the saddle less that of the reactants apart. It's negative where the saddle lies below the gas's level.", "eV": {"r²SCAN+rVV10": 0.7, "HSE06-D3(BJ)": 0.52, "rev-vdW-DF2": 0.56, "RPBE": 1.13, "r²SCAN+rVV10 on a finer k-mesh": 0.7, "r²SCAN+rVV10 in VASP": 0.7}, "agreement": "The slab's 3 methods with dispersion agree on the sign, and span 0.18 eV, or 26% of r²SCAN+rVV10's value. RPBE, without dispersion, has the same sign as r²SCAN+rVV10.", "zero_point_term_to_add_eV": {"r²SCAN+rVV10": -0.02}}, {"quantity": "reverse barrier", "definition": "The energy of the saddle less that of the path's end.", "eV": {"r²SCAN+rVV10": 3.2, "HSE06-D3(BJ)": 3.18, "rev-vdW-DF2": 3.06, "RPBE": 3.1, "r²SCAN+rVV10 on a finer k-mesh": 3.2, "r²SCAN+rVV10 in VASP": 3.21}, "agreement": "The slab's 3 methods with dispersion span 0.14 eV, or 4% of r²SCAN+rVV10's value.", "zero_point_term_to_add_eV": {"r²SCAN+rVV10": -0.05}}, {"quantity": "largest rise", "definition": "Each method's own largest rise from one state to a later one, between the reactants and the products, among the states that it calculated. In r²SCAN+rVV10 it's from the adsorbed complex to the saddle.", "eV": {"r²SCAN+rVV10": 1.0, "HSE06-D3(BJ)": 0.96, "rev-vdW-DF2": 1.04, "RPBE": 1.13, "r²SCAN+rVV10 on a finer k-mesh": 1.0, "r²SCAN+rVV10 in VASP": 1.0}, "agreement": "The slab's 3 methods with dispersion span 0.08 eV, or 8% of r²SCAN+rVV10's value.", "zero_point_term_to_add_eV": {"r²SCAN+rVV10": -0.03}}, {"quantity": "adsorption energy", "definition": "The energy of the adsorbed complex less that of the reactants apart. It's negative where the gas binds, before it reacts. Only places near the reacting sites were searched.", "eV": {"r²SCAN+rVV10": -0.3, "HSE06-D3(BJ)": -0.44, "rev-vdW-DF2": -0.48, "RPBE": 0.09, "r²SCAN+rVV10 on a finer k-mesh": -0.3, "r²SCAN+rVV10 in VASP": -0.3}, "agreement": "The slab's 3 methods with dispersion agree on the sign, and span 0.18 eV, or 60% of r²SCAN+rVV10's value. RPBE, without dispersion, has the opposite sign to r²SCAN+rVV10.", "zero_point_term_to_add_eV": {"r²SCAN+rVV10": 0.01}}, {"quantity": "reaction energy", "definition": "The energy of the path's end less that of the reactants apart. It's negative where the step releases energy. The product is the minimum in which this path ends, and may not be the lowest.", "eV": {"r²SCAN+rVV10": -2.49, "HSE06-D3(BJ)": -2.67, "rev-vdW-DF2": -2.5, "RPBE": -1.97, "r²SCAN+rVV10 on a finer k-mesh": -2.49, "r²SCAN+rVV10 in VASP": -2.51}, "agreement": "The slab's 3 methods with dispersion agree on the sign, and span 0.18 eV, or 7% of r²SCAN+rVV10's value. RPBE, without dispersion, has the same sign as r²SCAN+rVV10.", "zero_point_term_to_add_eV": {"r²SCAN+rVV10": 0.03}}], "rate_constants": {"about": "log₁₀ of rates in s⁻¹ over one saddle at one site, by harmonic transition-state theory. Each takes its method's energies, and r²SCAN+rVV10's quantum vibrations of the atoms that the zero-point terms cover, with those under 50 cm⁻¹ raised to that. The spread is that of the methods with dispersion. It isn't the whole error, since tunnelling, other paths, anharmonic motion and the other atoms' entropy are left out. None is given where a barrier is too low for the theory, or from a molecule that the method binds by under 3kT. They haven't been checked against measurements, and aren't rates of growth or etching.", "tables": [{"of": "From the gas over the saddle. It's for a free site and an ideal gas at 1 Torr, and holds while adsorbed molecules mostly desorb again. None is given where they would mostly fill the site.", "rates": [{"celsius": 400, "log10_per_second": {"r²SCAN+rVV10": -4.0, "HSE06-D3(BJ)": -2.6, "rev-vdW-DF2": -3.0, "RPBE": -7.3}, "spread_in_decades": 1.4}, {"celsius": 600, "log10_per_second": {"r²SCAN+rVV10": -2.7, "HSE06-D3(BJ)": -1.6, "rev-vdW-DF2": -1.9, "RPBE": -5.2}, "spread_in_decades": 1.1}, {"celsius": 800, "log10_per_second": {"r²SCAN+rVV10": -1.8, "HSE06-D3(BJ)": -0.9, "rev-vdW-DF2": -1.2, "RPBE": -3.8}, "spread_in_decades": 0.9}, {"celsius": 1000, "log10_per_second": {"r²SCAN+rVV10": -1.2, "HSE06-D3(BJ)": -0.5, "rev-vdW-DF2": -0.6, "RPBE": -2.9}, "spread_in_decades": 0.7}]}, {"of": "From the adsorbed complex over the saddle. The molecule can desorb instead, so this doesn't rank gases by how readily they react.", "rates": [{"celsius": 400, "log10_per_second": {"r²SCAN+rVV10": 4.4, "HSE06-D3(BJ)": 4.7, "rev-vdW-DF2": 4.1, "RPBE": null}, "spread_in_decades": 0.6}, {"celsius": 600, "log10_per_second": {"r²SCAN+rVV10": 6.1, "HSE06-D3(BJ)": 6.3, "rev-vdW-DF2": 5.9, "RPBE": null}, "spread_in_decades": 0.4}, {"celsius": 800, "log10_per_second": {"r²SCAN+rVV10": 7.1, "HSE06-D3(BJ)": 7.3, "rev-vdW-DF2": 6.9, "RPBE": null}, "spread_in_decades": 0.4}, {"celsius": 1000, "log10_per_second": {"r²SCAN+rVV10": null, "HSE06-D3(BJ)": 8.0, "rev-vdW-DF2": 7.7, "RPBE": null}}]}, {"of": "Backwards from the path's end over the saddle.", "rates": [{"celsius": 400, "log10_per_second": {"r²SCAN+rVV10": -11.6, "HSE06-D3(BJ)": -11.5, "rev-vdW-DF2": -10.6, "RPBE": -10.9}, "spread_in_decades": 1.0}, {"celsius": 600, "log10_per_second": {"r²SCAN+rVV10": -6.2, "HSE06-D3(BJ)": -6.1, "rev-vdW-DF2": -5.4, "RPBE": -5.6}, "spread_in_decades": 0.8}, {"celsius": 800, "log10_per_second": {"r²SCAN+rVV10": -2.8, "HSE06-D3(BJ)": -2.7, "rev-vdW-DF2": -2.2, "RPBE": -2.3}, "spread_in_decades": 0.6}, {"celsius": 1000, "log10_per_second": {"r²SCAN+rVV10": -0.5, "HSE06-D3(BJ)": -0.4, "rev-vdW-DF2": 0.1, "RPBE": -0.1}, "spread_in_decades": 0.6}]}]}, "states": {"about": "All of these are r²SCAN+rVV10's, unless a key names another method. An atom's number is its place in the cell, and a bonded neighbour is any atom within about 1.3 times the sum of the covalent radii, which at a saddle can be a mere contact. Energies count from the surface before the step, with any arriving gas far away. An imaginary wavenumber is from DFT's curvature along a direction that the optimiser's model gave, so its size is a lower limit. Stiff vibrations are the harmonic ones above 1300 cm⁻¹, of the atoms around the reacting bonds alone. Bader's charges are left out where their basins were doubtful, and on a slab with covalent bonds between like atoms, where their signs can mislead. Löwdin's are on another scale, and are too positive by the electrons that their orbitals miss, as their mean shows. Atoms' moments are Hirshfeld's. A slab's gap and edges are those of the whole thin slab at its k-points, surface states and underside included, so they aren't the material's own. Those points omit Γ, so they can overstate even the slab's gap, and serve only to compare states. Where a molecule has no bound empty level, its LUMO is a state of its box. The dipole is the whole cell's, and is positive where its positive end is on top.", "in_order": [{"state": "the surface before the step", "is": "a minimum", "stiff_vibrations_per_cm": [2157, 2160], "bonded_neighbours_Å": {"Si11": "Si27 2.34, Si23 2.34, Si12 2.40", "Si15": "Si31 2.34, Si27 2.34, Si16 2.40"}, "loewdin_charges_e": {"Si11": 0.03, "Si15": 0.02, "mean of all atoms": 0.04}, "moments_muB": {"cell": 0.0, "Si15": -0.57, "Si11": 0.57}, "gap_eV": {"r²SCAN+rVV10": 1.24, "HSE06-D3(BJ)": 1.55}, "band_edges_from_the_vacuum_eV": {"r²SCAN+rVV10": {"highest_filled": -5.13, "lowest_empty": -3.89}, "HSE06-D3(BJ)": {"highest_filled": -5.3, "lowest_empty": -3.74}}, "dipole_e_Å": 0.19}, {"state": "the arriving gas", "is": "a molecule of SiCH₆", "lengths_Å": {"Si159–C160": 1.87}, "stiff_vibrations_per_cm": [1457, 1458, 2216, 2217, 2221, 3039, 3117, 3118], "bonded_neighbours_Å": {"Si159": "H166 1.48, H165 1.48, H164 1.48, C160 1.87", "C160": "H162 1.09, H163 1.09, H161 1.09, Si159 1.87"}, "loewdin_charges_e": {"Si159": 0.74, "C160": -0.77, "mean of all atoms": 0.04}, "homo_lumo_gap_eV": {"r²SCAN+rVV10": 8.06, "HSE06-D3(BJ)": 8.33}}, {"state": "the adsorbed complex", "is": "a minimum off the path, the lowest that was found with the gas whole, which may lie at another site", "energy_eV": -0.3, "lengths_Å": {"Si159–C160": 1.85, "H165–Si11": 1.75, "Si159–Si11": 3.02}, "bonded_neighbours_Å": {"Si11": "H165 1.75, Si27 2.33, Si23 2.34, Si12 2.40", "Si159": "H166 1.47, H164 1.48, H165 1.57, C160 1.85", "C160": "H163 1.09, H162 1.09, H161 1.09, Si159 1.85", "H165": "Si159 1.57, Si11 1.75"}, "loewdin_charges_e": {"Si11": 0.23, "Si159": 0.86, "C160": -0.75, "H165": -0.09, "mean of all atoms": 0.04}, "gap_eV": {"r²SCAN+rVV10": 1.17, "HSE06-D3(BJ)": 1.57}, "dipole_e_Å": 0.62, "other_bonds_since_the_reactants": "Si11–H165 formed"}, {"state": "the path's start", "is": "a minimum", "energy_eV": -0.22, "lengths_Å": {"Si159–Si11": 5.68, "C160–Si15": 4.03, "Si159–C160": 1.87}}, {"state": "the saddle", "is": "a saddle", "energy_eV": 0.7, "lengths_Å": {"Si159–Si11": 3.19, "C160–Si15": 1.99, "Si159–C160": 2.21}, "angles_deg": {"C160–Si159–Si11": 80, "Si159–C160–Si15": 139}, "imaginary_wavenumber_per_cm": 332, "bonded_neighbours_Å": {"Si11": "Si27 2.37, Si23 2.40, Si12 2.43", "Si15": "C160 1.99, Si27 2.35, Si31 2.36, Si16 2.40", "Si159": "H164 1.47, H165 1.47, H166 1.49, H162 1.84, C160 2.21", "C160": "H161 1.09, H163 1.09, H162 1.15, Si15 1.99, Si159 2.21"}, "loewdin_charges_e": {"Si11": -0.27, "Si15": 0.3, "Si159": 0.76, "C160": -0.69, "mean of all atoms": 0.04}, "gap_eV": {"r²SCAN+rVV10": 1.63, "HSE06-D3(BJ)": 2.05}, "dipole_e_Å": 0.7, "other_bonds_since_the_reactants": "Si159–H162 formed"}, {"state": "the path's end", "is": "a minimum", "energy_eV": -2.49, "lengths_Å": {"Si159–Si11": 2.34, "C160–Si15": 1.89, "Si159–C160": 4.11}, "bonded_neighbours_Å": {"Si11": "Si159 2.34, Si23 2.36, Si27 2.36, Si12 2.41", "Si15": "C160 1.89, Si31 2.36, Si27 2.36, Si16 2.41", "Si159": "H166 1.49, H165 1.49, H164 1.49, Si11 2.34", "C160": "H162 1.09, H161 1.09, H163 1.09, Si15 1.89"}, "loewdin_charges_e": {"Si11": 0.0, "Si15": 0.37, "Si159": 0.41, "C160": -0.72, "mean of all atoms": 0.04}, "gap_eV": {"r²SCAN+rVV10": 1.97, "HSE06-D3(BJ)": 2.43}, "dipole_e_Å": 0.29}]}, "structures": {"about": "Positions in Å of the reacting groups and the atoms that hold them, with the vacuum along +z. The slab is periodic in its plane, so two bonded atoms may be printed a cell apart. The minima and saddles are r²SCAN+rVV10's.", "the path's start": "Si11 8.42 7.68 14.94; Si12 10.82 7.68 14.98; Si15 8.42 11.54 14.93; Si16 10.82 11.54 14.99; Si23 7.79 5.76 13.76; Si27 7.77 9.61 13.79; Si31 7.79 13.46 13.76; Si159 4.99 10.06 18.78; C160 6.03 9.40 17.37; H161 7.08 9.67 17.50; H162 5.96 8.31 17.31; H163 5.69 9.81 16.42; H164 3.55 9.72 18.59; H165 5.44 9.48 20.07; H166 5.10 11.54 18.87", "the saddle": "Si11 8.31 7.78 15.20; Si12 10.73 7.71 15.00; Si15 8.42 11.45 14.84; Si16 10.82 11.50 14.95; Si23 7.80 5.87 13.85; Si27 7.85 9.51 13.64; Si31 7.77 13.46 13.80; Si159 7.07 9.19 17.78; C160 7.69 10.98 16.63; H161 8.20 11.45 17.46; H162 8.00 9.91 16.37; H163 6.62 11.20 16.57; H164 5.90 8.54 17.16; H165 8.17 8.42 18.38; H166 6.57 10.12 18.83", "the path's end": "Si11 8.40 7.69 15.00; Si12 10.81 7.69 14.98; Si15 8.38 11.55 15.02; Si16 10.80 11.53 14.99; Si23 7.80 5.77 13.76; Si27 7.80 9.62 13.78; Si31 7.80 13.45 13.76; Si159 7.65 7.52 17.20; C160 7.68 11.61 16.77; H161 7.97 12.54 17.27; H162 8.04 10.77 17.37; H163 6.59 11.57 16.74; H164 6.17 7.62 17.27; H165 8.07 6.20 17.76; H166 8.24 8.58 18.06"}, "run_times": ["relaxations with the learned potential PET-MAD and D3(BJ) (158 atoms): 51 s on 8 vCPUs (AMD EPYC).", "r²SCAN+rVV10 relaxation in our DFT code, with the learned potential PET-MAD choosing the steps, 8 runs (158 to 166 atoms): 43 to 535 s each on 16 vCPUs (AMD EPYC, Intel Xeon).", "r²SCAN+rVV10 single point in our DFT code, with a search for lower electronic states, 11 runs (158 to 166 atoms): 146 to 528 s each on 16 vCPUs (AMD EPYC, Intel Xeon).", "search for the step's paths with the learned potential PET-MAD and D3(BJ) (166 atoms): 3,301 s on 16 vCPUs (Intel Xeon).", "r²SCAN+rVV10 relaxation of a molecule in our DFT code, with the learned potential PET-MAD choosing the steps (8 atoms): 19 s on 8 vCPUs (AMD EPYC).", "r²SCAN+rVV10 single point of a molecule in our DFT code, with a search for lower electronic states, 2 runs (8 atoms): 17 to 18 s each on 8 vCPUs (AMD EPYC).", "r²SCAN+rVV10 search for saddles and their ends in our DFT code, with the learned potential PET-MAD choosing the steps (166 atoms): 4,588 s on 16 vCPUs (AMD EPYC).", "rev-vdW-DF2 single point of a molecule in our DFT code, with a search for lower electronic states (8 atoms): 14 s on 8 vCPUs (AMD EPYC).", "RPBE single point of a molecule in our DFT code, with a search for lower electronic states (8 atoms): 9 s on 8 vCPUs (AMD EPYC).", "HSE06-D3(BJ) single point of a molecule in our DFT code, with a search for lower electronic states (8 atoms): 14 s on 8 vCPUs (AMD EPYC).", "rev-vdW-DF2 single point in our DFT code, with a search for lower electronic states (158 atoms): 150 s on 16 vCPUs (AMD EPYC).", "RPBE single point in our DFT code, with a search for lower electronic states (158 atoms): 111 s on 16 vCPUs (AMD EPYC).", "HSE06-D3(BJ) single point in our DFT code, with a search for lower electronic states (158 atoms): 21 s on one H200.", "r²SCAN+rVV10 single point in our DFT code, with a search for lower electronic states (158 atoms): 1,041 s on 60 vCPUs (Intel Xeon).", "rev-vdW-DF2 single points on 3 structures in our DFT code, with a search for lower electronic states (166 atoms): 434 s on 16 vCPUs (Intel Xeon).", "RPBE single points on 3 structures in our DFT code, with a search for lower electronic states (166 atoms): 175 s on 16 vCPUs (AMD EPYC).", "HSE06-D3(BJ) single points on 3 structures in our DFT code, with a search for lower electronic states (166 atoms): 69 s on one H100.", "r²SCAN+rVV10 single points on 3 structures in our DFT code, with a search for lower electronic states (166 atoms): 1,033 s on 32 vCPUs (AMD EPYC).", "r²SCAN+rVV10 force constants by finite differences in our DFT code, 4 runs (158 to 166 atoms): 1,319 to 2,582 s each on 16 vCPUs (AMD EPYC, Intel Xeon).", "r²SCAN+rVV10 force constants by finite differences in our DFT code (8 atoms): 98 s on 8 vCPUs (AMD EPYC)."]}